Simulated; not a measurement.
{"formula": "Mg8IrBi2", "space_group": "C2/m", "property": "Bader charges", "method": {"name": "r²SCAN, with Bader's analysis of the density", "program": "our DFT code", "known_error": "In our tests on over 100 crystals, our DFT code's and VASP's mean charges of an element differed by 0.01 e in the median, and by about 0.3 e at most, in perchlorates, where our DFT code's match a calculation with all the electrons."}, "notes": ["Sites are numbered by element in the order of the structure's list, and are given only where an element's atoms differ by 0.05 e or more.", "A Bader charge is not an oxidation state: in a salt it's usually smaller, and in an alloy it also counts how the atoms share the space.", "Our own script averages the atoms' charges, and gives any maximum of the density on a bond between two like atoms of a non-metal or metalloid to those atoms.", "Electrons between the atoms, as in an electride, count as an atom's unless the density has a maximum there.", "The values leave out spin–orbit coupling."], "values": {"mean_charges_e": {"Mg": 1.22, "Ir": -5.06, "Bi": -2.37}, "charges_of_unlike_sites_e": {"Mg1": 1.46, "Mg2": 1.32, "Mg3": 0.65, "Mg4": 1.46}, "mean_basin_volumes_Å3": {"Mg": 10.5, "Ir": 60.9, "Bi": 53.0}}, "structure": {"cell": {"a": 23.973, "b": 4.549, "c": 4.627, "beta": 95.58}, "sites": [["Mg", "4i", 0.0573, 0, 0.535], ["Mg", "4i", 0.144, 0, 0.0952], ["Mg", "4i", 0.2509, 0, 0.7793], ["Mg", "4i", 0.4428, 0, 0.9509], ["Ir", "2a", 0, 0, 0], ["Bi", "4i", 0.3456, 0, 0.4112]], "relaxed_in": "r²SCAN", "starting_structure": "a calculated one from the Alexandria database"}, "ground_state": {"method": "r²SCAN", "program": "our DFT code", "energy_above_hull_meV_per_atom": 89, "magnetic_order": "none"}, "run_times": {"this_property": ["Our DFT code, r²SCAN single point with Bader charges (11 atoms, 432 k-points): 22 s on 16 vCPUs (AMD EPYC)."]}}